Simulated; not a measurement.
{"formula": "Pb2ZrTiO6", "space_group": "R3m", "property": "point defect", "of": {"defect": "As on O's site", "site": ["O", "9b", 0.1768, 0.8232, 0.7987]}, "method": {"name": "r²SCAN supercell at one k-point, searched from several starting structures in PBEsol, relaxed in VASP, given its energies by single points in our DFT code, corrected for its size, and set against HSE06's band edges, with VASP's changes of energy in a larger supercell of 130 atoms", "program": "VASP 6.6.1 for the supercells' structures, with our DFT code for their energies, our DFT code for the band edges and the permittivity, and pydefect 0.10.1 for the correction", "known_error": "This sort of defect wasn't checked systematically, but donors' levels deeper than 0.1 eV were 0.4 eV from measured ones on average, and anion vacancies' 0.6 eV; formation energies were 0.5 eV off for Schottky and Frenkel pairs, nearly all in halides, and a like calculation of neutral oxygen vacancies was 0.8 eV off; those tests had no larger supercell. All those tests but the oxygen vacancies' had VASP's energies for the supercells, and not our DFT code's. The cells weren't relaxed again in our DFT code, which would usually change the energies only slightly. A capture's relaxation and emission peak are more sensitive to that."}, "notes": ["The remaining notes are on the crystal's structure and ground state.", "In a wide-gap oxide of Ti, V, Nb, Ta, Mo or W, the gap in r²SCAN is typically 0 to 15% below the measured edge of absorption, by our tests."], "caution": "Some of these results are doubtful; see the notes after them.", "structure": {"cell": {"a": 5.735, "c": 14.245}, "sites": [["Pb", "3a", 0, 0, 0], ["Pb", "3a", 0, 0, 0.4975], ["Zr", "3a", 0, 0, 0.7296], ["Ti", "3a", 0, 0, 0.2297], ["O", "9b", 0.1667, 0.8333, 0.2936], ["O", "9b", 0.1768, 0.8232, 0.7987]], "relaxed_in": "r²SCAN", "starting_structure": "a calculated one from the Materials Project"}, "values": {"host_band_gap_eV": 3.88, "stable_charges": [3, -1], "further_charges_may_be_stable": true, "transition_levels": [{"charges": "+3/-1", "above_valence_band_eV": 2.17, "below_conduction_band_eV": 1.71}], "formation_energy_with_fermi_level_at_valence_band_top_eV": {"+3": -1.92, "+2": 0.69, "+1": 2.71, "0": 4.96, "-1": 6.76}, "formation_energy_with_fermi_level_in_mid_gap_eV": null, "growth_for_these_energies": {"favours_the_defect": "most", "chemical_potentials_from_elements_at_0_K_eV": {"As": -0.07, "O": -2.35}, "in_equilibrium_with": ["the phases into which the crystal would decompose, in its place", "solid PbO from the Materials Project", "solid Pb₃As₂ from Alexandria", "solid Pb₂As₂O₅ from the Materials Project"]}}, "ground_state": {"method": "r²SCAN", "program": "our DFT code", "energy_above_hull_meV_per_atom": 31, "magnetic_order": "none"}, "notes_on_the_results": {"notes": ["Charges from +3 to −1 were calculated, in a supercell of 60 atoms whose images lie 10.0 Å apart. There, at one mean-value k-point, away from Γ, VASP relaxed 50 defect structures with PBEsol, and then, with r²SCAN, the best at each charge that the defect held. A relaxation stops, often at its first step in the second functional, once it is predicted to gain under 4 meV more in the first or 8 meV in the second, and that gain is counted. One that runs out of steps may have up to 50 meV left. The size correction (after Kumagai and Oba) uses a static permittivity of 30 to 171 by axis. Each of two sites of O had its own search through the charges. The numbers here are for the site O2, on which the defect costs least in r²SCAN, to within 0.05 eV, at a charge of +3.", "Aligned by the mean electrostatic potential, HSE06's valence-band top lies 0.43 eV below r²SCAN's, and its conduction-band bottom 0.46 eV above r²SCAN's, whose gap is 2.99 eV with the supercell's settings. These values leave out spin–orbit coupling, which narrows the ground state's gap by 0.04 eV. Unless it is said below, a deep level stays put while those edges move, so its depth changes by that edge's shift.", "The formation energies and levels are from single points in our DFT code with r²SCAN, at the same k-point, on the structures that VASP relaxed: the perfect cell's and the defect's at charges of +3, +2, +1, 0 and −1. The elements' energies are our DFT code's too, as the chemical potentials are. The structures, the spins, the orbitals that decide which states count, the changes in the larger supercell and the relaxation that follows a capture are VASP's. So are r²SCAN's own gap and band edges above, and the energy by which the perfect crystal traps a carrier, which therefore compares only roughly with the energies here. Any other structure's energy is VASP's, plus the two codes' difference at the nearest of those charges.", "With r²SCAN, VASP also relaxed the states that are stable or nearly so in a larger supercell, of 130 atoms whose images lie 12.8 Å apart, and corrected them likewise. That changed their energies by −0.19 eV at +3, +0.09 eV at +2, +0.19 eV at +1, +0.14 eV at 0 and −0.06 eV at −1. The results include those changes, while the structures, the relaxation that follows a capture and any other state's energy are the first cell's. Counting from the valence-band top, the first cell alone gave (+3/+1) at 2.12 eV; (+1/−1) at 2.15 eV. A still larger cell might move the formation energy by up to as much again, either way.", "The level (+3/−1) takes more than one electron at once (negative U), and there the charge +2 lies 0.45 eV higher, +1 lies 0.29 eV higher and 0 lies 0.37 eV higher.", "At a charge of −1, it has 1 Ti at 2.37 Å, 1 Zr at 2.52 Å and 3 Pb at 2.81 to 2.89 Å, where O had 1 Zr at 2.01 Å, 1 Ti at 2.09 Å and 3 Pb at 2.44 to 2.91 Å, and lies 0.4 Å off the site, and one O atom has moved 0.7 Å away from the defect's site. At a charge of +3, it has 2 O at 1.82 Å, where O had 1 Zr at 2.01 Å, 1 Ti at 2.09 Å and 1 Pb at 2.44 Å (of which 1 Pb is now 2.74 Å away, 1 Zr is now 2.95 Å away and 1 Ti is now 2.34 Å away), and lies 0.9 Å off the site, and one Pb atom has moved 1.0 Å away from the defect's site.", "At a charge of +1 it or the atoms near it can rearrange, but the best such structure that was found misses being stable by 0.29 eV where it comes nearest: it has 1 O at 1.92 Å, where O had 1 Zr at 2.01 Å, 1 Ti at 2.09 Å and 1 Pb at 2.44 Å (of which 1 Pb is now 2.86 Å away, 1 Zr is now 2.65 Å away and 1 Ti is now 2.35 Å away), and lies 0.4 Å off the site, and one Pb atom has moved 0.8 Å off its site.", "These energies put the crystal 31 meV per atom above its competing phases of other formulas, so it is taken as level with them, which narrows the chemical potentials' range or fixes them.", "No figures are given for its capture of an electron at a charge of 0, since the larger supercell changed the energies of the two charges very unequally, but the atoms' relaxation between them was calculated only in the smaller one.", "At a charge of −1 at least one starting structure didn't settle, or rearranged the whole cell, and is left out.", "The levels on the other site are only for information, and are from r²SCAN's energies in the first supercell, counted from HSE06's valence-band top. On O1 it costs 0.17 eV more in mid-gap, and has (+3/−1) at 2.07 eV.", "These numbers aren't settled, and are only for information. In mid-gap the formation energy came out at 3.90 eV.", "O₂ is taken as no richer than at 1000 K and 1 bar, and all else is at 0 K. With the Fermi level less than 0.64 eV above the valence-band top its energy is below zero, so it would form until it had pushed the Fermi level back.", "No charge more positive than +3 was calculated, though it may reach one, so a level may be missing, and the formation energy too high. Only the nearest neighbours are listed, so longer bonds may be left out. An element's sites are numbered in the order in which the structure lists them. In such a compound of Pb and Ti, HSE06's gap may be too wide as well as too narrow, and the levels' depths err with it. The edges' error also passes into the formation energies of charged states, and of those with a shallow or localised carrier.", "The functionals r²SCAN, HSE06 and DD-RSH-CAM agree that this defect can turn positive (a donor level) or negative (an acceptor level), and that it is stable at a charge of +3 and −1. A level counts here however deep it is, and needn't dope the crystal. Further charges may be stable in each. The one level that can be compared is (+3/−1): r²SCAN, HSE06 and DD-RSH-CAM put it 56%, 56% and 57% of the way up their gaps, and differ by 1% of the gap. These results aren't independent: each hybrid starts from r²SCAN's structures and spins and tries no other charge, and r²SCAN takes HSE06's band edges. The programs differ too, since r²SCAN's energies are our DFT code's and a hybrid's are VASP's, which can account for part of any disagreement. In r²SCAN, the two programs put this defect's levels up to 0.03 eV apart, or 0.7% of the gap.", "The remaining notes are on the crystal's structure and ground state.", "Another structure of this formula, one from the Materials Project in space group P4mm, lies 10 meV per atom below the crystal."]}, "run_times": {"this_property": ["Our DFT code, r²SCAN single point, 7 runs: from 6 s (10 atoms, 4×4×4 k-mesh) to 39 s (60 atoms, 1 k-point, spin-polarised) on 4 vCPUs, summing to 2.5 min.", "Our DFT code, HSE06 single point with band energies (10 atoms, 50 k-points, bands at 3 k-points): 34 s on 16 vCPUs (AMD EPYC).", "Our DFT code, r²SCAN single point with band energies (10 atoms, 5×5×5 k-mesh, bands at 4 k-points): 7 s on 4 vCPUs (AMD EPYC).", "Our DFT code, r²SCAN DFPT Γ-point phonons, permittivity and Born charges with their ground state (10 atoms, 4×4×4 k-mesh, further k-points of its own for the field's response): 17 s on 16 vCPUs (AMD EPYC).", "Our DFT code, r²SCAN DFPT Γ-point phonons with their ground state (10 atoms, 320 k-points): 36 s on 16 vCPUs (AMD EPYC).", "pydefect, finite-size charge corrections, 59 runs: 2 to 4 s each on 4 vCPUs (AMD EPYC), summing to 2.2 min.", "Its runs, timed or not, include those on the perfect crystal, and any on an element, but not those behind its hull of competing phases."]}}